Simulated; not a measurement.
{"formula": "Tl2TeCl6", "space_group": "Fm-3m", "property": "electric field gradients and quadrupole couplings", "method": {"name": "r²SCAN+rVV10", "program": "dft", "known_error": "In our tests on 74 crystals, 83 quadrupole couplings of various elements lay typically 10% from the measured ones, and within 25% four times in five, though small ones can be far off."}, "notes": ["The gradients are for atoms at rest. Vzz is the tensor's principal value of largest size. A coupling is the size of eQVzz/h, for the isotope's tabulated quadrupole moment Q (Stone, IAEA, INDC(NDS)-0833, 2021).", "Spin–orbit coupling is left out, which can move the gradients at and beside Tl and Te. In our tests it moved some heavy elements' by next to nothing, and Bi's in Bi₂Se₃ by over half.", "The remaining notes are on the crystal's structure and ground state.", "Without spin–orbit coupling, the gap in r²SCAN+rVV10 of a halide of Tl or Pb is typically about 10% too narrow."], "structure": {"cell": {"a": 10.003}, "sites": [["Tl", "8c", 0.25, 0.25, 0.25], ["Te", "4a", 0, 0, 0], ["Cl", "24e", 0.2537, 0, 0]], "relaxed_in": "r²SCAN+rVV10", "starting_structure": "a measured one from the Crystallography Open Database"}, "values": {"sites": {"Tl": {"Vzz_1e21_V_per_m2": 0.0}, "Te": {"Vzz_1e21_V_per_m2": 0.0}, "Cl": {"Vzz_1e21_V_per_m2": 14.2, "asymmetry": 0.0, "Vzz_axis": "along ⟨100⟩ (towards a neighbouring Te)", "isotope": "35Cl", "quadrupole_coupling_size_MHz": 28.0, "highest_NQR_line_MHz": 14.0}}}, "ground_state": {"method": "r²SCAN+rVV10", "program": "dft", "energy_above_hull_meV_per_atom": 0, "magnetic_order": "none"}, "notes_on_the_results": {"notes": ["Among the atoms of Cl, Vzz lies along 3 different directions.", "By Löwdin's projections, Cl's p orbital along the axis of Vzz holds 1.62 electrons, and the two across it 1.89 each on average. These counts move charge from anions to cations, so they compare only between sites with like neighbours, and to about 0.03 electron. In our tests such counts followed large changes of a gradient, but not always those of about 10%."]}, "run_times": {"this_property": ["r²SCAN+rVV10 single point with electric field gradients (9 atoms, 6×6×6 k-mesh): 8 s on 4 vCPUs (AMD EPYC).", "r²SCAN+rVV10 single point (9 atoms, 6×6×6 k-mesh): 9 s on 4 vCPUs (AMD EPYC).", "Together these used 68 vCPU-seconds."]}}